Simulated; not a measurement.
{"formula": "Ti10MnSb5", "space_group": "I422", "property": "relaxed structure and formation energy", "method": {"name": "r²SCAN", "program": "dft", "known_error": "On magnetic metals in our tests, it missed measured formation enthalpies by 0.08 eV per atom and volumes by 2% on average. Its competing phases and elements may have used any of our builds. Put on one zero, their energies agreed within 0.13 meV per atom in nine of ten, but about one magnetic run in fifty ended in another state."}, "notes": ["A learned potential took the relaxation's first steps, and DFT finished it. No distortion of lower symmetry was looked for, except any that an order of spins or orbitals brings, so the crystal may be unstable against one.", "The values with spin–orbit coupling rest on a further run, with no atom moved and the spins started along c. All the others leave it out.", "The hull is built from a list of measured and predicted phases of these elements, in the same method. Most of those were relaxed by a learned potential and then loosely by DFT, which in a few left the potential's cell as it was.", "In our tests the cohesive energies of 22 transition metals missed by 0.4 eV per atom on average, and a compound carries its elements' errors in proportion.", "The states at the Fermi level are averaged over about 0.1 eV.", "A label such as Ti1 counts that element's sites, in the structure's order.", "The formation energy is relative to ω-Ti (lower in r²SCAN than its usual form), antiferromagnetic δ-Mn (lower in r²SCAN than its usual form) and rhombohedral Sb.", "Our list of phases has no other structure of this formula, so none was compared.", "r²SCAN can give a metal moments that are too large, or that the real one lacks, and can choose the wrong order."], "values": {"formation_energy_eV_per_atom": -0.532, "energy_above_hull_meV_per_atom": 0, "cohesive_energy_eV_per_atom": 4.46, "band_gap_eV": 0.0, "states_at_fermi_level_per_eV_per_atom": 0.73, "unenhanced_sommerfeld_coefficient_mJ_per_K2_per_mol_of_atoms": 1.71, "density_g_per_cm3": 6.55, "volume_Å3_per_atom": 18.11, "magnetic_order": "antiferromagnetic", "kind_of_order_is_decided_in_this_method": true, "net_moment_μB_per_formula_unit": 0.0, "formation_energy_with_spin_orbit_eV_per_atom": -0.53, "band_gap_with_spin_orbit_eV": 0.0, "states_at_fermi_level_with_spin_orbit_per_eV_per_atom": 0.72, "dimensions_of_bonding": 3, "is_polar": false, "nearest_neighbours_Å": {"Mn–Sb": 2.63, "Ti–Ti": 2.63, "Ti–Mn": 2.76, "Ti–Sb": 2.76}, "neighbours": {"Ti1": "10 Ti (2 at 2.63, 4 at 3.28 and 4 at 3.33 Å) and 4 Sb at 2.76 Å", "Ti2": "1 Mn at 2.76 Å, 5 Sb at 2.79 to 3.09 Å and 9 Ti at 2.98 to 3.49 Å", "Mn": "2 Sb at 2.63 Å and 8 Ti at 2.76 Å", "Sb1": "2 Mn at 2.63 Å and 8 Ti at 2.81 Å", "Sb2": "10 Ti at 2.76 to 3.09 Å"}, "shortest_distances_of_other_pairs_Å": {"Sb–Sb": 3.68}, "lowest_mixture_of_other_formulas": [{"formula": "Ti2Sb", "space_group": "Cmce", "share_of_atoms": 0.938, "formation_energy_eV_per_atom": -0.551, "structure_is_from": "our own calculations"}, {"formula": "Mn", "share_of_atoms": 0.062}], "energy_above_that_mixture_meV_per_atom": -15}, "structure": {"cell": {"a": 10.487, "c": 5.268}, "sites": [["Ti", "4c", 0, 0.5, 0], ["Ti", "16k", 0.076, 0.2211, 0.7606], ["Mn", "2a", 0, 0, 0], ["Sb", "2b", 0, 0, 0.5], ["Sb", "8j", 0.3367, 0.8367, 0.25]], "relaxed_in": "r²SCAN", "before_relaxation": {"source": "a guess, made by putting other elements into another crystal's structure, and relaxing or resizing it with learned potentials", "space_group": "I422", "cell": {"a": 10.498, "c": 5.265}, "sites": [["Ti", "4c", 0, 0.5, 0], ["Ti", "16k", 0.0769, 0.22, 0.762], ["Mn", "2a", 0, 0, 0], ["Sb", "2b", 0, 0, 0.5], ["Sb", "8j", 0.3373, 0.8373, 0.25]]}}, "notes_on_the_results": {"notes": ["The relaxed crystal is itself among the listed phases, one built by analogy with a form of Ti₁₀CrSb₅."]}, "run_times": {"relaxation_and_ground_state": ["The learned potential PET-OMat, first guess at the structure, which DFT may not use (16 atoms): 9 s on 4 vCPUs (AMD EPYC).", "r²SCAN single point, 2 runs (16 atoms, spin-polarised): 30 s (45 k-points) and 47 s (160 k-points, light settings) on 4 vCPUs (AMD EPYC).", "r²SCAN single point, 6 runs (spin-polarised): from 16 s (16 atoms, 192 k-points, light settings) to 87 s (32 atoms, 96 k-points, light settings) on 16 vCPUs (AMD EPYC), summing to 4.6 min.", "r²SCAN relaxation, 2 runs (spin-polarised): 36 s (16 atoms, 160 k-points, 5 steps) and 37 s (32 atoms, 72 k-points, 4 steps) on 16 vCPUs (AMD EPYC).", "r²SCAN single point with band energies (32 atoms, 160 k-points, bands at 66 k-points, spin-polarised): 2.4 min on 16 vCPUs (AMD EPYC).", "r²SCAN single point with density of states (32 atoms, 32 k-points, 256-point k-mesh for the density of states, spin-polarised): 62 s on 16 vCPUs (AMD EPYC).", "r²SCAN+SOC single point with density of states (32 atoms, 32 k-points, 256-point k-mesh for the density of states): 3.0 min on 16 vCPUs (AMD EPYC).", "Together these used 3.4 vCPU-hours."]}}